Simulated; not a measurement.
{"material": "amorphous ZrO₂", "defect": "O vacancy", "method": "These results are calculated by density functional theory, in the hybrid HSE06 unless a key names another functional. The film is modelled by 6 periodic cells, with no surface, which were chosen from 12 for a low energy and a wide gap. First the learned potential PET-MAD-S 1.6 quenched them from the melt at about 70 K/ps, with springs to keep hot anions from pairing. r²SCAN then aged each by keeping whichever of over 100 local disturbances lowered it, and r²SCAN+rVV10 relaxed it to zero stress. Plain r²SCAN then relaxed its atoms once more. Each site is a random O atom of a cell. The film only relaxes about the defect, and isn't melted or annealed with it. The search can move the defect by a bond or more, and to another place at each charge. Our plane-wave PAW DFT code relaxed each charge at fixed volume and spin, first in r²SCAN (500 eV) from distorted starts and from the neighbouring charges' structures, and then in HSE06 (450 eV) from the best of those, at Γ. Spin–orbit coupling and zero-point motion are left out. Charged cells have Kumagai and Oba's correction, and vertical levels that of Gake et al., both in our own code, with the film's dielectric constants from perturbation theory in r²SCAN, at Γ in one to three of its cells.", "known_error": "In our tests, mostly on vacancies, H and main-group guests in oxides and nitrides, a site's thermodynamic level in HSE06 moved by 0.05 eV in VASP at the same structures (root mean square), by 0.2 in a cell four times as large, and by 0.2 with 60% more starts, which moved a mean of six sites by 0.1. Most hardly moved, and a few by 1 eV or more. Those starts moved HSE06's vertical levels by 0.4 eV, and formation energies in both HSE06 and r²SCAN by 0.2, apart from two sites in Si₃N₄. Where we compared them, HSE06's gaps of such cells lay from about 1.5 eV under measured ones (SiO₂ and AlN) to about 1 over (Nb₂O₅), so whether a level near an edge is in a real film's gap isn't settled.", "check_against_measurements": "In HSE06, eleven vertical levels in amorphous oxides were 0.9 eV from measured absorption, photoemission and detrapping energies (root mean square), which misses our bar of 0.6, though an absorption also has the attraction that these leave out. The error in a change was 1.2 eV, against 2.1 for predicting none. HSE06's thermodynamic levels in two silicate glasses failed against redox potentials in melts: under 80% of pairs were in order, and changes were worse than predicting none. A melt compensates each charge and these cells don't, and the errors follow the defect's charge, by about 1 eV for each unit.", "definitions": "A level is the Fermi level at which two relaxed charges are equal in energy, whatever barrier lies between them. A vertical level keeps the atoms of its first charge, and has no attraction between electron and hole. Each method's edges are its own highest filled and lowest empty levels of the same cell with nothing added. They can be tail states, and they and the film's own traps can lie on the miscoordinated atoms that a fast quench leaves. U is the level at which a charge gains an electron less that at which it loses one. It is given only at sites where every carrier is on or beside the defect, so its mean needn't be the difference of the mean levels. A carrier counts as spread if under about half of it lies in a sphere of 15 atoms' volume. So small a cell can't hold a shallow, hydrogen-like state. A state with no unpaired electron is spin-restricted. Each method has its own state of each charge, which is the lowest that it found, except that one with a spread carrier has to be 0.7 eV lower to count, and one with a carrier trapped elsewhere 0.5 eV. Charges that weren't tried can be lower, as the film itself can trap further carriers. A bond is any contact within 0.45 Å of the covalent radii's sum that no third atom bridges at over 80°. Formation energies have the Fermi level at the method's own valence edge, and exchange atoms with O₂ molecules. They leave out what the glass itself gained, where undoing the defect shows a gain. That as first relaxed is of the vacancy where it was made, with no search. An atom's spin or share is that in its Voronoi cell.", "charges_tried": ["+2", "+1", "0", "−1", "−2"], "site": "7 of 12", "place_angstrom": [0.93, 6.89, 2.11], "bonds_of_the_O_that_was_there_in_r2scan": "Zr at 2.07, Zr at 2.10, Zr at 2.12 Å", "the_host_cells_atoms_by_number_of_bonds_in_r2scan": {"O": {"2": 1, "3": 48, "4": 23}, "Zr": {"5": 1, "6": 12, "7": 23}}, "structure_before_relaxing_made_from_the_r2scan_host": {"lattice_angstrom": [[10.781, -0.243, 0.271], [-0.239, 11.402, 0.036], [0.272, 0.034, 10.858]], "positions_angstrom": {"O1": [11.08, 0.84, 10.55], "O2": [0.97, 1.37, 7.25], "O3": [10.12, 6.13, 8.56], "O4": [5.57, 4.63, 1.1], "O5": [1.54, 9.35, 1.35], "O6": [9.0, 8.12, 9.72], "O7": [5.75, 11.24, 7.45], "O8": [2.54, 5.81, 5.42], "O9": [9.94, 6.13, 0.72], "O10": [10.01, 3.56, 1.99], "O11": [0.52, 10.02, 9.43], "O12": [8.1, 4.27, 5.64], "O13": [11.04, 8.69, 3.85], "O14": [5.45, 4.95, 3.89], "O15": [10.36, 9.97, 7.36], "O16": [4.99, 7.62, 0.93], "O17": [-0.52, 7.84, 6.15], "O18": [5.62, 1.86, 1.36], "O19": [8.41, 4.07, 10.84], "O20": [6.07, 11.73, 3.92], "O21": [2.15, 5.17, 8.2], "O22": [10.06, 2.67, 4.63], "O23": [7.68, 6.67, 6.72], "O24": [0.89, 3.88, 10.21], "O25": [4.41, 1.62, 6.08], "O26": [2.54, 5.73, 0.32], "O27": [3.29, 10.88, 4.7], "O28": [9.12, -0.2, 4.6], "O29": [1.23, 0.35, 2.14], "O30": [2.76, -0.11, 10.47], "O31": [3.28, 3.02, 0.6], "O32": [5.83, 7.79, 3.59], "O33": [5.27, 1.02, 9.83], "O34": [-0.43, 5.56, 4.37], "O35": [8.14, 5.87, 2.97], "O36": [4.39, 6.22, 8.71], "O37": [1.71, 8.08, 8.19], "O38": [9.53, 9.22, 1.45], "O39": [6.79, 6.54, 9.44], "O40": [3.18, 8.34, 5.77], "O41": [7.19, 1.91, 5.92], "O42": [7.02, 2.24, 8.62], "O43": [8.09, 4.61, 8.17], "O44": [1.83, 4.36, 2.76], "O45": [7.95, 9.43, 6.35], "O46": [5.34, 3.95, 9.29], "O47": [3.11, 2.7, 8.68], "O48": [8.62, 0.52, 7.54], "O49": [9.14, 12.41, 2.06], "O50": [3.34, 8.42, 10.37], "O51": [5.46, 3.86, 6.73], "O52": [7.6, 7.27, 0.99], "O53": [1.35, 13.51, 4.16], "O54": [4.26, 8.84, 8.1], "O55": [7.71, 1.47, 0.09], "O56": [8.6, 8.17, 4.15], "O57": [2.2, 3.26, 6.22], "O58": [4.01, -0.4, 2.04], "O59": [6.9, -1.09, 1.78], "O60": [2.76, 11.06, 7.49], "O61": [4.19, 2.66, 3.62], "O62": [8.66, 10.75, 9.94], "O63": [9.89, 2.33, 8.91], "O64": [3.8, 6.16, 2.57], "O65": [6.35, 9.64, 9.93], "O66": [5.17, 6.74, 6.21], "O67": [7.3, 2.79, 3.3], "O68": [0.91, -0.24, 4.74], "O69": [3.38, 8.62, 3.16], "O70": [10.54, 3.9, 6.92], "O71": [5.75, 9.67, 5.21], "Zr72": [6.19, 6.28, 2.16], "Zr73": [4.95, 2.17, 7.93], "Zr74": [7.76, 9.18, 0.33], "Zr75": [7.16, 0.15, 9.12], "Zr76": [3.02, 6.83, 7.28], "Zr77": [8.75, 6.02, 10.06], "Zr78": [9.77, 7.43, 2.54], "Zr79": [0.27, 10.77, 0.55], "Zr80": [10.62, 0.96, 3.77], "Zr81": [2.57, 9.82, 9.11], "Zr82": [2.13, -1.22, 3.24], "Zr83": [5.73, 3.05, 4.8], "Zr84": [5.13, 9.99, 3.16], "Zr85": [10.4, 0.12, 8.64], "Zr86": [6.22, 5.5, 7.68], "Zr87": [3.86, 4.08, 2.33], "Zr88": [1.07, 3.33, 8.03], "Zr89": [9.64, 2.4, 0.26], "Zr90": [5.27, 7.92, 9.79], "Zr91": [7.38, -0.11, 5.74], "Zr92": [3.96, 6.89, 4.46], "Zr93": [7.01, 7.96, 5.35], "Zr94": [8.51, 2.8, 7.26], "Zr95": [2.76, 7.63, 1.37], "Zr96": [10.51, 8.19, 8.39], "Zr97": [3.4, 4.5, 9.7], "Zr98": [1.14, 4.1, 4.72], "Zr99": [0.68, 5.1, 1.08], "Zr100": [4.07, 1.07, 11.47], "Zr101": [4.12, 10.05, 6.43], "Zr102": [8.82, 4.11, 3.72], "Zr103": [6.63, 3.13, 10.69], "Zr104": [2.4, 1.22, 5.74], "Zr105": [7.3, 1.0, 2.21], "Zr106": [9.49, 5.68, 6.56], "Zr107": [9.9, 9.42, 5.4]}}, "gap_in_hse06_ev": 5.28, "gap_in_r2scan_ev": 4.11, "levels": [{"charges": "+2/+1", "above_valence_edge_in_hse06_ev": 4.58, "below_conduction_edge_in_hse06_ev": 0.7, "above_valence_edge_in_r2scan_ev": 3.74}, {"charges": "+1/0", "above_valence_edge_in_hse06_ev": 4.32, "below_conduction_edge_in_hse06_ev": 0.96, "above_valence_edge_in_r2scan_ev": 3.4, "notes_on_hse06": ["Here neither charge is the lowest anywhere in the gap."]}, {"charges": "0/−1", "above_valence_edge_in_hse06_ev": 4.36, "below_conduction_edge_in_hse06_ev": 0.92, "above_valence_edge_in_r2scan_ev": 3.8}, {"charges": "−1/−2", "above_valence_edge_in_hse06_ev": 4.97, "below_conduction_edge_in_hse06_ev": 0.31, "above_valence_edge_in_r2scan_ev": 4.17}, {"charges": "+2/0", "above_valence_edge_in_hse06_ev": 4.45, "below_conduction_edge_in_hse06_ev": 0.83, "above_valence_edge_in_r2scan_ev": 3.57}, {"charges": "+2/−1", "above_valence_edge_in_hse06_ev": 4.42, "below_conduction_edge_in_hse06_ev": 0.86, "above_valence_edge_in_r2scan_ev": 3.65}], "vertical_levels": [{"from_charge": "+1", "to_charge": "+2", "above_valence_edge_in_hse06_ev": 3.24, "below_conduction_edge_in_hse06_ev": 2.04}, {"from_charge": "+1", "to_charge": "0", "above_valence_edge_in_hse06_ev": 5.21, "below_conduction_edge_in_hse06_ev": 0.07}, {"from_charge": "0", "to_charge": "+1", "above_valence_edge_in_hse06_ev": 3.32, "below_conduction_edge_in_hse06_ev": 1.96}, {"from_charge": "0", "to_charge": "−1", "above_valence_edge_in_hse06_ev": 5.37, "below_conduction_edge_in_hse06_ev": -0.09, "notes_on_hse06": ["Here it lies within the conduction band."]}, {"from_charge": "−1", "to_charge": "0", "above_valence_edge_in_hse06_ev": 3.65, "below_conduction_edge_in_hse06_ev": 1.63}, {"from_charge": "−2", "to_charge": "−1", "above_valence_edge_in_hse06_ev": 4.1, "below_conduction_edge_in_hse06_ev": 1.18}], "u_by_charge_in_hse06_ev": {"+1": -0.26, "0": 0.04, "−1": 0.62}, "neutral_formation_energy_as_first_relaxed_in_hse06_ev": 6.03, "neutral_formation_energy_as_first_relaxed_in_r2scan_ev": 6.2, "states_in_hse06": [{"charge": "+2", "unpaired_electrons": 0, "lowest_of_the_charges_tried_at_fermi_levels": "below 4.42 eV", "formation_energy_in_hse06_ev": -2.87, "formation_energy_in_r2scan_ev": -1.1, "correction_included_in_hse06_ev": 0.18, "O_atoms_that_moved_over_1.2_angstrom_and_may_have_moved_the_defect": 1, "unpaired_electrons_tried_in_either_method": [0], "starts": {"HSE06": 1, "r²SCAN": 11}, "largest_force_ev_per_angstrom": 0.017, "relaxed_positions_of_atoms_that_moved_over_0.15_angstrom": {"O4": [5.71, 4.76, 1.04], "O5": [1.38, 9.28, 1.34], "O9": [11.32, 6.43, 1.88], "O10": [10.03, 3.7, 1.91], "O16": [5.84, 7.83, 0.76], "O18": [5.56, 2.06, 1.33], "O31": [3.18, 3.13, 0.64], "O35": [8.2, 5.94, 3.14], "O39": [6.78, 6.57, 9.28], "O44": [2.03, 4.36, 2.84], "O49": [9.08, 12.55, 2.13], "O50": [3.53, 8.47, 10.57], "O52": [8.17, 6.99, 0.98], "O64": [3.84, 6.27, 2.38], "O65": [6.37, 9.62, 9.75], "Zr72": [6.41, 6.34, 2.12], "Zr74": [7.64, 9.04, 0.3], "Zr77": [8.61, 6.0, 9.83], "Zr78": [9.68, 7.54, 2.64], "Zr87": [4.1, 4.11, 2.31], "Zr95": [2.49, 7.58, 1.35], "Zr99": [1.01, 4.73, 1.16]}}, {"charge": "+1", "unpaired_electrons": 1, "carriers": "on or beside the defect", "formation_energy_in_hse06_ev": 1.71, "formation_energy_in_r2scan_ev": 2.64, "correction_included_in_hse06_ev": 0.02, "O_atoms_that_moved_over_1.2_angstrom_and_may_have_moved_the_defect": 1, "atoms_with_most_spin": [{"atom": "Zr99", "spin": 0.27, "from_where_the_vacancy_was_made_angstrom": 2.2, "bonds": "O at 2.00, O at 2.06, O at 2.06, O at 2.10, O at 2.11 Å"}, {"atom": "Zr77", "spin": 0.25, "from_where_the_vacancy_was_made_angstrom": 4.8, "bonds": "O at 2.00, O at 2.07, O at 2.10, O at 2.13, O at 2.25, O at 2.39 Å"}], "other_minima": [{"uncorrected_energy_over_this_in_hse06_ev": 0.11, "unpaired_electrons": 1}], "unpaired_electrons_tried_in_either_method": [1], "starts": {"HSE06": 2, "r²SCAN": 20}, "largest_force_ev_per_angstrom": 0.024, "relaxed_positions_of_atoms_that_moved_over_0.15_angstrom": {"O9": [11.41, 6.62, 2.05], "O16": [5.72, 7.85, 0.81], "O35": [8.13, 5.9, 3.14], "O50": [3.5, 8.44, 10.54], "O52": [8.06, 7.08, 1.07], "O64": [3.88, 6.3, 2.4], "O65": [6.37, 9.62, 9.76], "Zr72": [6.33, 6.33, 2.14], "Zr74": [7.63, 9.03, 0.31], "Zr77": [8.71, 5.94, 9.89], "Zr78": [9.61, 7.51, 2.63], "Zr95": [2.54, 7.61, 1.39], "Zr99": [0.76, 4.94, 1.06]}}, {"charge": "0", "unpaired_electrons": 0, "carriers": "on or beside the defect", "formation_energy_in_hse06_ev": 6.03, "formation_energy_in_r2scan_ev": 6.04, "other_minima": [{"uncorrected_energy_over_this_in_hse06_ev": 0.16, "unpaired_electrons": 2}], "unpaired_electrons_tried_in_either_method": [0, 2], "starts": {"HSE06": 3, "r²SCAN": 29}, "largest_force_ev_per_angstrom": 0.019, "relaxed_positions_of_atoms_that_moved_over_0.15_angstrom": {"O5": [1.46, 9.22, 1.39]}}, {"charge": "−1", "unpaired_electrons": 1, "carriers": "on or beside the defect", "lowest_of_the_charges_tried_at_fermi_levels": "above 4.42 eV and below 4.97 eV", "formation_energy_in_hse06_ev": 10.39, "formation_energy_in_r2scan_ev": 9.84, "correction_included_in_hse06_ev": 0.11, "atoms_with_most_spin": [{"atom": "Zr99", "spin": 0.31, "from_where_the_vacancy_was_made_angstrom": 1.9, "bonds": "O at 2.08, O at 2.08, O at 2.10, O at 2.17, O at 2.31 Å"}, {"atom": "Zr78", "spin": 0.29, "from_where_the_vacancy_was_made_angstrom": 1.7, "bonds": "O at 2.12, O at 2.16, O at 2.17, O at 2.18, O at 2.20 Å"}], "other_minima": [{"uncorrected_energy_over_this_in_hse06_ev": 0.24, "unpaired_electrons": 1}], "unpaired_electrons_tried_in_either_method": [1], "starts": {"HSE06": 2, "r²SCAN": 29}, "largest_force_ev_per_angstrom": 0.025, "relaxed_positions_of_atoms_that_moved_over_0.15_angstrom": {"O5": [1.28, 9.12, 1.42], "O7": [5.86, 11.02, 7.35], "O9": [10.11, 6.42, 0.67], "O10": [9.9, 3.71, 1.94], "O13": [11.4, 8.58, 4.08], "O14": [5.18, 4.9, 4.0], "O18": [5.66, 1.76, 1.23], "O19": [8.41, 4.24, 10.81], "O22": [10.13, 2.75, 4.48], "O23": [7.58, 6.59, 6.46], "O27": [3.46, 10.84, 4.65], "O28": [9.27, -0.17, 4.66], "O33": [5.16, 0.86, 9.68], "O35": [7.69, 5.93, 3.41], "O38": [9.52, 9.41, 1.35], "O45": [8.06, 9.32, 6.11], "O55": [7.82, 1.67, 0.19], "O56": [8.92, 8.27, 3.92], "O61": [4.3, 2.55, 3.54], "O66": [4.97, 6.59, 6.27], "O71": [5.86, 9.57, 5.12], "Zr75": [7.08, 0.07, 9.02], "Zr77": [8.77, 6.17, 10.16], "Zr78": [10.39, 7.73, 2.42], "Zr93": [7.29, 7.84, 4.93], "Zr99": [0.66, 5.27, 1.19], "Zr101": [4.23, 9.93, 6.37], "Zr102": [8.86, 4.29, 3.7]}}, {"charge": "−2", "unpaired_electrons": 0, "carriers": "on or beside the defect", "lowest_of_the_charges_tried_at_fermi_levels": "above 4.97 eV", "formation_energy_in_hse06_ev": 15.37, "formation_energy_in_r2scan_ev": 14.01, "correction_included_in_hse06_ev": 0.4, "unpaired_electrons_tried_in_either_method": [0], "starts": {"HSE06": 1, "r²SCAN": 16}, "largest_force_ev_per_angstrom": 0.041, "relaxed_positions_of_atoms_that_moved_over_0.15_angstrom": {"O7": [5.86, 11.1, 7.43], "O9": [10.06, 6.33, 0.6], "O10": [10.05, 3.5, 1.85], "O12": [8.16, 4.27, 5.5], "O13": [11.14, 8.59, 3.93], "O14": [5.89, 5.5, 4.17], "O22": [10.22, 2.74, 4.5], "O25": [4.26, 1.24, 6.39], "O26": [2.66, 5.63, 0.45], "O32": [5.86, 7.99, 3.49], "O34": [-0.29, 5.61, 4.55], "O43": [8.01, 4.57, 8.04], "O55": [7.76, 1.61, 0.16], "O60": [2.49, 10.8, 7.4], "O61": [4.48, 3.17, 3.76], "O64": [3.91, 6.09, 2.67], "O66": [5.13, 6.83, 6.32], "O67": [7.47, 2.94, 3.18], "Zr77": [8.76, 6.15, 10.14], "Zr78": [9.92, 7.3, 2.56], "Zr83": [6.19, 3.54, 4.73], "Zr87": [3.76, 4.08, 2.21], "Zr102": [9.16, 4.3, 3.53]}}]}